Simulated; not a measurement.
{"formula": "C9H6N12S4Zn4", "space_group": "R3m", "property": "Raman spectrum", "method": {"name": "harmonic modes at Γ, from force constants by displacements in r²SCAN+rVV10, and Born charges and Raman tensors by perturbation theory in r²SCAN, with Placzek's formula for a powder's areas at 532 nm and 300 K, off resonance", "program": "The DFT code, with our own scripts for the modes, their symmetries and their areas", "known_error": "In our tests on 40 insulators, half of 110 measured Raman lines were met within 1.4%, and nine in ten within 7%; the line of largest area was the one that is measured strongest in 8 of 10 crystals (whose spectra we took from memory), and no efficiency was set against a measured one."}, "notes": ["Strongest means of largest area. Widths aren't calculated, and a narrow line may stand taller.", "Only a few kinds of bond are examined in naming a mode's motion, so it may also stretch others.", "Polar modes are given at their transverse frequencies, with only the Raman area that is scattered within about 15 cm⁻¹ of those. Their longitudinal and oblique waves scatter at other frequencies, and are left out of the lines, the total and the shares.", "Stability away from Γ wasn't calculated.", "The remaining notes are on the crystal's structure and ground state.", "The gap in r²SCAN+rVV10 is typically 20 to 30% too narrow, by our tests."], "caution": "Some of these results are doubtful; see the notes after them.", "structure": {"cell": {"a": 13.964, "c": 8.089}, "sites": [["Zn", "3a", 0, 0, 0], ["Zn", "9b", 0.0812, 0.9188, 0.4363], ["C", "9b", 0.1228, 0.8772, 0.8883], ["C", "18c", 0.1113, 0.3744, 0.2948], ["N", "9b", 0.0763, 0.9237, 0.9304], ["N", "9b", 0.1561, 0.8439, 0.3381], ["N", "18c", 0.1856, 0.4692, 0.2292], ["H", "18c", 0.0257, 0.3508, 0.3121], ["S", "3a", 0, 0, 0.2904], ["S", "9b", 0.1862, 0.8138, 0.8251]], "relaxed_in": "r²SCAN+rVV10", "starting_structure": "a measured one from the Crystallography Open Database"}, "values": {"lines_allowed_by_symmetry": 54, "strongest_line_cm-1": 76, "strongest_line_percent_of_area": 12, "strongest_line_efficiency_1e-9_per_cm_per_sr": 100, "total_efficiency_1e-9_per_cm_per_sr": 880, "lines": [{"frequency_cm-1": 16, "symmetry": "E", "area_percent_of_strongest": null, "kinetic_energy_and_motion": "Zn 32%, N 29%, S 26%"}, {"frequency_cm-1": 76, "symmetry": "A1", "area_percent_of_strongest": 63, "kinetic_energy_and_motion": "S 62%, Zn 25%"}, {"frequency_cm-1": 76, "symmetry": "E", "area_percent_of_strongest": 100, "kinetic_energy_and_motion": "S 49%, Zn 29%"}, {"frequency_cm-1": 90, "symmetry": "E", "area_percent_of_strongest": 23, "kinetic_energy_and_motion": "S 44%, C 21%, N 20%"}, {"frequency_cm-1": 102, "symmetry": "E", "area_percent_of_strongest": 64, "kinetic_energy_and_motion": "S 52%, Zn 36%"}, {"frequency_cm-1": 107, "symmetry": "A1", "area_percent_of_strongest": 12, "kinetic_energy_and_motion": "Zn 61%, N 21%"}, {"frequency_cm-1": 126, "symmetry": "E", "area_percent_of_strongest": 60, "kinetic_energy_and_motion": "N 70%, C 16%; turns SCN groups"}, {"frequency_cm-1": 143, "symmetry": "E", "area_percent_of_strongest": 16, "kinetic_energy_and_motion": "N 44%, S 25%, C 21%; shifts C₂H₂N₃ groups"}, {"frequency_cm-1": 149, "symmetry": "A1", "area_percent_of_strongest": 9, "kinetic_energy_and_motion": "N 39%, C 25%, S 20%; shifts C₂H₂N₃ groups"}, {"frequency_cm-1": 161, "symmetry": "E", "area_percent_of_strongest": 48, "kinetic_energy_and_motion": "N 66%, C 17%; turns SCN groups"}, {"frequency_cm-1": 164, "symmetry": "A1", "area_percent_of_strongest": 3, "kinetic_energy_and_motion": "N 57%, Zn 27%"}, {"frequency_cm-1": 185, "symmetry": "E", "area_percent_of_strongest": 61, "kinetic_energy_and_motion": "C 44%, N 25%, Zn 17%; turns C₂H₂N₃ groups"}, {"frequency_cm-1": 189, "symmetry": "E", "area_percent_of_strongest": 3, "kinetic_energy_and_motion": "N 42%, Zn 31%, C 20%"}, {"frequency_cm-1": 217, "symmetry": "E", "area_percent_of_strongest": 2, "kinetic_energy_and_motion": "N 52%, Zn 30%"}, {"frequency_cm-1": 219, "symmetry": "A1", "area_percent_of_strongest": 6, "kinetic_energy_and_motion": "Zn 70%"}, {"frequency_cm-1": 220, "symmetry": "E", "area_percent_of_strongest": 4, "kinetic_energy_and_motion": "Zn 42%, N 38%"}, {"frequency_cm-1": 226, "symmetry": "A1", "area_percent_of_strongest": 5, "kinetic_energy_and_motion": "N 96%; turns C₂H₂N₃ groups"}, {"frequency_cm-1": 248, "symmetry": "A1", "area_percent_of_strongest": 3, "kinetic_energy_and_motion": "S 49%, Zn 26%; shifts SCN groups"}, {"frequency_cm-1": 284, "symmetry": "E", "area_percent_of_strongest": 4, "kinetic_energy_and_motion": "Zn 46%, S 37%"}, {"frequency_cm-1": 304, "symmetry": "E", "area_percent_of_strongest": 3, "kinetic_energy_and_motion": "N 53%, C 24%; turns C₂H₂N₃ groups"}, {"frequency_cm-1": 320, "symmetry": "E", "area_percent_of_strongest": 4, "kinetic_energy_and_motion": "S 74%, Zn 22%"}, {"frequency_cm-1": 324, "symmetry": "A1", "area_percent_of_strongest": 2, "kinetic_energy_and_motion": "N 32%, Zn 24%, S 23%"}, {"frequency_cm-1": 344, "symmetry": "E", "area_percent_of_strongest": "<1", "kinetic_energy_and_motion": "N 46%, C 27%, Zn 21%; shifts C₂H₂N₃ groups"}, {"frequency_cm-1": 379, "symmetry": "A1", "area_percent_of_strongest": 9, "kinetic_energy_and_motion": "S 64%"}, {"frequency_cm-1": 477, "symmetry": "E", "area_percent_of_strongest": 1, "kinetic_energy_and_motion": "C 76%, N 18%; bends SCN groups"}, {"frequency_cm-1": 478, "symmetry": "A1", "area_percent_of_strongest": "<1", "kinetic_energy_and_motion": "C 75%, N 20%; bends SCN groups"}, {"frequency_cm-1": 481, "symmetry": "E", "area_percent_of_strongest": 1, "kinetic_energy_and_motion": "C 74%, N 21%; bends SCN groups"}, {"frequency_cm-1": 665, "symmetry": "A1", "area_percent_of_strongest": 2, "kinetic_energy_and_motion": "N 39%, H 33%, C 28%; bends C₂H₂N₃ groups"}, {"frequency_cm-1": 676, "symmetry": "E", "area_percent_of_strongest": "<1", "kinetic_energy_and_motion": "N 40%, C 32%, H 28%; bends C₂H₂N₃ groups"}, {"frequency_cm-1": 689, "symmetry": "E", "area_percent_of_strongest": 3, "kinetic_energy_and_motion": "N 73%, C 16%; bends C₂H₂N₃ groups"}, {"frequency_cm-1": 869, "symmetry": "E", "area_percent_of_strongest": 1, "kinetic_energy_and_motion": "N 37%, S 31%, C 24%; stretches C–S"}, {"frequency_cm-1": 870, "symmetry": "A1", "area_percent_of_strongest": 1, "kinetic_energy_and_motion": "H 62%, C 31%; bends C₂H₂N₃ groups"}, {"frequency_cm-1": 874, "symmetry": "A1", "area_percent_of_strongest": 35, "kinetic_energy_and_motion": "N 41%, S 34%, C 24%; stretches C–S"}, {"frequency_cm-1": 882, "symmetry": "E", "area_percent_of_strongest": 2, "kinetic_energy_and_motion": "H 67%, C 27%; bends C₂H₂N₃ groups"}, {"frequency_cm-1": 886, "symmetry": "E", "area_percent_of_strongest": 7, "kinetic_energy_and_motion": "H 65%, C 26%; bends C₂H₂N₃ groups"}, {"frequency_cm-1": 1024, "symmetry": "E", "area_percent_of_strongest": 4, "kinetic_energy_and_motion": "N 55%, C 35%; bends C₂H₂N₃ groups"}, {"frequency_cm-1": 1024, "symmetry": "A1", "area_percent_of_strongest": 10, "kinetic_energy_and_motion": "N 56%, C 33%; bends C₂H₂N₃ groups"}, {"frequency_cm-1": 1052, "symmetry": "E", "area_percent_of_strongest": "<1", "kinetic_energy_and_motion": "N 67%, C 28%; bends C₂H₂N₃ groups"}, {"frequency_cm-1": 1095, "symmetry": "A1", "area_percent_of_strongest": "<1", "kinetic_energy_and_motion": "N 60%, H 24%, C 16%"}, {"frequency_cm-1": 1099, "symmetry": "E", "area_percent_of_strongest": 5, "kinetic_energy_and_motion": "N 69%, H 20%; stretches N–N"}, {"frequency_cm-1": 1185, "symmetry": "E", "area_percent_of_strongest": 2, "kinetic_energy_and_motion": "H 44%, N 40%, C 16%"}, {"frequency_cm-1": 1186, "symmetry": "A1", "area_percent_of_strongest": 7, "kinetic_energy_and_motion": "N 49%, H 38%"}, {"frequency_cm-1": 1238, "symmetry": "E", "area_percent_of_strongest": 4, "kinetic_energy_and_motion": "H 68%, N 26%; bends C₂H₂N₃ groups"}, {"frequency_cm-1": 1322, "symmetry": "E", "area_percent_of_strongest": 13, "kinetic_energy_and_motion": "C 46%, N 45%; stretches C–N"}, {"frequency_cm-1": 1335, "symmetry": "A1", "area_percent_of_strongest": 71, "kinetic_energy_and_motion": "N 52%, C 35%; stretches C–N symmetrically"}, {"frequency_cm-1": 1338, "symmetry": "E", "area_percent_of_strongest": 3, "kinetic_energy_and_motion": "N 52%, C 35%; stretches C–N symmetrically"}, {"frequency_cm-1": 1462, "symmetry": "E", "area_percent_of_strongest": 7, "kinetic_energy_and_motion": "C 43%, N 43%; stretches C–N"}, {"frequency_cm-1": 1547, "symmetry": "A1", "area_percent_of_strongest": 5, "kinetic_energy_and_motion": "C 56%, N 24%, H 20%; stretches C–N"}, {"frequency_cm-1": 1549, "symmetry": "E", "area_percent_of_strongest": 3, "kinetic_energy_and_motion": "C 56%, N 24%, H 19%; stretches C–N"}, {"frequency_cm-1": 2145, "symmetry": "E", "area_percent_of_strongest": 76, "kinetic_energy_and_motion": "C 59%, N 41%; stretches C–N"}, {"frequency_cm-1": 2149, "symmetry": "A1", "area_percent_of_strongest": 45, "kinetic_energy_and_motion": "C 58%, N 41%; stretches C–N"}, {"frequency_cm-1": 3245, "symmetry": "E", "area_percent_of_strongest": 3, "kinetic_energy_and_motion": "H 91%; stretches C–H"}, {"frequency_cm-1": 3250, "symmetry": "E", "area_percent_of_strongest": 4, "kinetic_energy_and_motion": "H 91%; stretches C–H"}, {"frequency_cm-1": 3251, "symmetry": "A1", "area_percent_of_strongest": 23, "kinetic_energy_and_motion": "H 91%; stretches C–H"}], "optical_modes_by_where_symmetry_allows_them": {"Raman and infrared": "20A1 + 34E", "neither Raman nor infrared": "14A2"}, "mean_electronic_permittivity": 3.19}, "ground_state": {"method": "r²SCAN+rVV10", "program": "dft", "energy_above_hull_meV_per_atom": 216, "magnetic_order": "none"}, "notes_on_the_results": {"notes": ["Its lines under 50 cm⁻¹ aren't counted among the strongest, in the shares or in the efficiencies. They lie close to the laser's own line, and their areas go nearly as the inverse square of an unsure frequency. As calculated, and in percent of the strongest line above 50 cm⁻¹, the area is 809 at 16 cm⁻¹.", "The line at 2145 cm⁻¹ is 76% as strong as the strongest, so the calculation's error could make them change places.", "A spectrum might not resolve the strongest and the line at 75.6 cm⁻¹. As one line, they would have an efficiency of 170 × 10⁻⁹ per cm and steradian, but only vibrations that symmetry makes equal count as one line here.", "For the three strongest lines above 50 cm⁻¹, the sites with at least 15% of the kinetic energy are: S2 (44%) and Zn2 (28%) in the E line at 76 cm⁻¹; C1 (59%) and N1 (41%) in the E line at 2145 cm⁻¹; N3 (38%) and C2 (35%) in the A1 line at 1335 cm⁻¹. An element's sites are numbered in the structure's order.", "The lowest frequency is too near zero to tell whether the crystal would distort, since for such a vibration a real one under 20 cm⁻¹ can't be told from an imaginary one.", "The polar mode at 16 cm⁻¹ is so soft that a small error in the forces would move it far."]}, "run_times": {"this_property": ["r²SCAN+rVV10 finite-difference Γ-point phonons with their ground state (35 atoms, 3×3×3 k-mesh): 3.8 min on 16 vCPUs (AMD EPYC).", "r²SCAN DFPT permittivity and Born charges with their ground state (35 atoms, 3×3×3 k-mesh, further k-points of its own for the field's response): 29 s on 16 vCPUs (AMD EPYC).", "r²SCAN DFPT Raman tensors and χ⁽²⁾ with their ground state (35 atoms, 2×2×2 k-mesh, 4×4×4 k-mesh for the density and further k-points of its own for the field's response): 2.3 min on 16 vCPUs (Intel Xeon).", "Together these used 1.8 vCPU-hours."]}}